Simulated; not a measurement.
{"formula": "CrGeS3", "space_group": "P2_1/m", "property": "one free layer's structure and bands, and the energy to peel it off the crystal", "method": {"name": "r²SCAN+rVV10, with HSE06 for the gap that is marked so", "program": "dft", "known_error": "Layers with moments or a Hubbard U are all but untested against measurement, and in our tests of r²SCAN+rVV10 on others its exfoliation energies lay within the wide scatter of measurements for three crystals and 35% under the one measurement for a fourth, the gaps of 11 monolayers were on average a fifth narrower than tunnelling spectra give on a substrate (which itself narrows them), and the ionisation energies of three dichalcogenides were within 0.15 eV of the usual values on a substrate, so that with the narrow gaps their affinities came out 0.4 to 0.6 eV too large, while wide-gap BN's ionisation energy was 1.5 eV too small. Those tests were all without HSE06."}, "notes": ["Here k is in the reciprocal vectors of the layer's cell.", "The layer's values leave out spin–orbit coupling.", "The free layer keeps the order of spins that it has within the crystal, and no other was tried.", "The shortest contact between the crystal's layers is S–S.", "The layer was relaxed with about 14 Å of vacuum between its images, keeping its symmetry, and wasn't tested for distortions or unstable vibrations. Its cell is converged to about 0.3% by its stress, with any steps made between relaxations in fixed cells.", "The space group and the ground state are the bulk crystal's, as are the sizes of the errors in the later notes, though their warnings about the method hold for the layer too.", "The remaining notes are on the crystal's structure and ground state.", "r²SCAN+rVV10 can choose the wrong magnetic order, or give one to a crystal that really has none."], "caution": "Some of these results are doubtful; see the notes after them.", "structure": {"free_layer": {"layer_group_in_its_standard_setting": "p2_1/m11", "cell": {"a": 3.502, "b": 6.154, "gamma": 90.0}, "columns": ["element", "x", "y", "height_Å", "moment_within_its_sphere_μB"], "atoms": [["Cr", 0.25, 0.9304, -1.412, 2.71], ["Cr", 0.75, 0.0696, 1.412, -2.71], ["Ge", 0.75, 0.4368, -1.773, -0.09], ["Ge", 0.25, 0.5632, 1.773, 0.09], ["S", 0.25, 0.6173, -2.87, -0.08], ["S", 0.75, 0.0917, -2.693, -0.12], ["S", 0.75, 0.7602, -0.091, -0.04], ["S", 0.25, 0.2398, 0.091, 0.04], ["S", 0.25, 0.9083, 2.693, 0.12], ["S", 0.75, 0.3827, 2.87, 0.08]], "relaxed_in": "r²SCAN+rVV10"}, "bulk_crystal": {"cell": {"a": 6.154, "b": 3.502, "c": 8.703, "beta": 91.22}, "sites": [["Cr", "2e", 0.0748, 0.25, 0.1621], ["Ge", "2e", 0.4291, 0.25, 0.7968], ["S", "2e", 0.081, 0.25, 0.6901], ["S", "2e", 0.3929, 0.25, 0.3286], ["S", "2e", 0.7599, 0.25, 0.99]], "relaxed_in": "r²SCAN+rVV10", "starting_structure": "a calculated one from the Alexandria database"}}, "values": {"exfoliation_energy_meV_per_Å2": 18.6, "exfoliation_energy_meV_per_atom": 40, "exfoliation_energy_from_a_better_stacking_meV_per_Å2": 19.2, "layer_band_gap_eV": 0.42, "layer_gap_is_direct": false, "layer_least_direct_gap_eV": 0.87, "layer_valence_top_at": "a point near k = (0.07, 0.48)", "layer_conduction_bottom_at": "S", "layer_band_gap_hse06_eV": 0.56, "layer_ionisation_energy_eV": 5.84, "layer_electron_affinity_eV": 5.42, "layer_magnetic_order": "antiferromagnetic", "layer_thickness_between_outermost_nuclei_Å": 5.74, "layer_strain_when_freed_percent": 0.0, "layer_spacing_in_the_crystal_Å": 8.7, "shortest_contact_between_layers_Å": 3.68}, "ground_state": {"method": "r²SCAN+rVV10", "program": "dft", "energy_above_hull_meV_per_atom": 46, "magnetic_order": "antiferromagnetic"}, "notes_on_the_results": {"notes": ["By an estimate from runs of rigid layers, the crystal would gain 0.6 meV/Å² by sliding its layers to another stacking.", "Where the edges lie is less sure than the gap, since other valleys may come close.", "In HSE06, by the DFT code, at the same positions and without spin–orbit coupling, the layer's gap is 0.56 eV. The crystal's gap in HSE06 is 0.43 eV.", "The remaining notes are on the crystal's structure and ground state.", "Another structure of this formula, one built by analogy with a form of CrGeTe₃, in space group R-3, lies 17 meV per atom below the crystal.", "Against the structure on which the magnetic orders were first compared, the lowest one's relaxation strains the crystal by up to 1.3% and shifts atoms by up to 0.08 Å.", "Calculated moments can open a gap as narrow as this crystal's in one that is really a metal, as r²SCAN's do in TaSe₂, though a real gap may also be wider."]}, "run_times": {"this_property": ["r²SCAN+rVV10 single point, 11 runs (spin-polarised): from 10 s (10 atoms, 45 k-points, cell with vacuum) to 37 s (20 atoms, 135 k-points) on 16 vCPUs (AMD EPYC), summing to 4.4 min.", "r²SCAN+rVV10 relaxation in a fixed cell, 3 runs (10 atoms, 45 k-points, spin-polarised, cell with vacuum, 4 steps): 11 to 13 s each on 16 vCPUs (AMD EPYC), summing to 36 s.", "r²SCAN+rVV10 single point with band energies, 2 runs (10 atoms, 45 k-points, spin-polarised, cell with vacuum): 17 s (bands at 57 k-points) and 25 s (bands at 101 k-points) on 16 vCPUs (AMD EPYC).", "HSE06 single point with band energies, 4 runs (18 k-points, spin-polarised): from 49 s (10 atoms, bands at 6 k-points, cell with vacuum) to 65 s (20 atoms, bands at 7 k-points) on 16 vCPUs (AMD EPYC), summing to 3.7 min.", "PBEsol+U single point, 12 runs (8 k-points, spin-polarised): from 8 s (10 atoms, cell with vacuum) to 13 s (20 atoms) on 4 vCPUs (AMD EPYC), summing to 2.2 min.", "PBEsol+U search for the lowest filling of the orbitals, 2 runs (8 k-points, spin-polarised, light settings): 8 s (10 atoms, cell with vacuum) and 23 s (20 atoms) on 4 vCPUs (AMD EPYC).", "Together these used 2.7 vCPU-hours."]}}